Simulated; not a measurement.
{"formula": "Ca3Cu2Al7", "space_group": "R-3m", "property": "Bader charges", "method": {"name": "r²SCAN, with Bader's analysis of the density", "program": "our DFT code", "known_error": "In our tests on over 100 crystals, our DFT code's and VASP's mean charges of an element differed by 0.01 e in the median, and by about 0.3 e at most, in perchlorates, where our DFT code's match a calculation with all the electrons."}, "notes": ["Sites are numbered by element in the order of the structure's list, and are given only where an element's atoms differ by 0.05 e or more.", "A Bader charge is not an oxidation state: in a salt it's usually smaller, and in an alloy it also counts how the atoms share the space.", "Our own script averages the atoms' charges, and gives any maximum of the density on a bond between two like atoms of a non-metal or metalloid to those atoms.", "Electrons between the atoms, as in an electride, count as an atom's unless the density has a maximum there."], "structure": {"cell": {"a": 5.55, "c": 25.704}, "sites": [["Ca", "3a", 0, 0, 0], ["Ca", "6c", 0, 0, 0.1432], ["Cu", "6c", 0, 0, 0.3349], ["Al", "3b", 0, 0, 0.5], ["Al", "18h", 0.1649, 0.8351, 0.2567]], "relaxed_in": "r²SCAN", "starting_structure": "a calculated one from the Materials Project"}, "values": {"mean_charges_e": {"Ca": 1.3, "Cu": -1.81, "Al": -0.04}, "charges_of_unlike_sites_e": {"Ca1": 1.37, "Ca2": 1.26, "Al1": -0.46, "Al2": 0.03}, "mean_basin_volumes_Å3": {"Ca": 14.3, "Cu": 23.1, "Al": 19.9}}, "ground_state": {"method": "r²SCAN", "program": "our DFT code", "energy_above_hull_meV_per_atom": 4, "magnetic_order": "none"}, "run_times": {"this_property": ["Our DFT code, r²SCAN single point with Bader charges (12 atoms, 392 k-points): 39 s on 4 vCPUs (Intel Xeon)."]}}